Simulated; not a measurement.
{"formula": "ZnGeAs2", "space_group": "I-42d", "property": "the band gap as a Kohn–Sham gap plus an explicit derivative discontinuity", "method": {"name": "the GLLB-SC potential, starting from the crystal as relaxed in r²SCAN", "program": "GPAW 26.7.0", "run_in": "GLLB-SC", "in_general": "Kuisma and colleagues' potential (2010) models exact exchange, and jumps when an electron is added. It runs self-consistently on the ground state's structure, in any antiferromagnetic order, without spin–orbit coupling. Against measured gaps (Tran and Blaha's list, 2017), at measured cells, ours err by 0.35 eV without bias for 29 common s–p semiconductors. They average 0.8 eV too high for 19 wide-gap insulators, and 0.9 too low for four copper(I) compounds. GPAW gives the levels and the discontinuity, and our own scripts find the band edges. Any check in JDFTx uses pseudopotentials from an atomic solver of our own, since it can't read GPAW's files."}, "structure": {"cell": {"a": 5.672, "c": 11.203}, "sites": [["Zn", "4a", 0, 0, 0], ["Ge", "4b", 0, 0, 0.5], ["As", "8d", 0.2509, 0.25, 0.125]], "relaxed_in": "r²SCAN", "starting_structure": "a measured one from the Crystallography Open Database"}, "values": {"band_gap_in_GLLB-SC_in_eV": 0.49, "excess_of_the_least_direct_gap_over_the_band_gap_in_GLLB-SC_in_eV": 0}, "notes_on_the_results": {"notes": ["Band gap in GLLB-SC, by GPAW, on the structure that r²SCAN gave: 0.49 eV, direct, at Γ.", "The Kohn–Sham levels lie 0.36 eV apart, and the derivative discontinuity raises the empty ones by 0.13 eV.", "Band gap in r²SCAN itself, by our DFT code in the ground state: 0.60 eV, direct, at Γ."]}, "run_times": {"this_calculation": ["GPAW, GLLB-SC ground state and band-edge search (8 atoms, 5×5×5 k-mesh): 90 s on 16 vCPUs (AMD EPYC)."]}}